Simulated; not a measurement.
{"formula": "TiOs", "space_group": "Pm-3m", "property": "relaxed structure and ground state", "method": {"name": "PBE0", "program": "dft", "in_general": "The crystal is relaxed with density functional theory in a plane-wave PAW code, using PBE0, a hybrid functional with a quarter of exact exchange, with spin. DFT starts from a learned potential's guess (PET-MAD or PET-OMat) where that lies near the starting structure, and from the starting structure too where the guess goes far. A few collinear magnetic orders are tried wherever a moment survives, and the relaxation keeps the starting symmetry unless such an order lowers it. All this is at 0 K, for perfectly ordered crystals, without zero-point energy, spin–orbit coupling, a Hubbard U or long-range dispersion forces. Here r²SCAN relaxes each crystal first and searches its magnetic orders. PBE0 then relaxes it again on a coarser k-mesh, and its energy is corrected to the usual mesh by the change that r²SCAN shows between the two. In HSE06, where we tested it, that leaves an error of about 2 meV per atom in an insulator, and up to 20 in a metal. Where both functionals give a crystal no moments and a gap of over 0.15 eV, and r²SCAN shows that the coarser mesh displaces its structure, that is corrected in the same way."}, "notes": ["PBE0 began from r²SCAN's result, and ran on a coarser k-mesh. Its energy is corrected to the usual mesh by the change that r²SCAN shows between the two, which in a metal leaves it uncertain by 5 to 20 meV per atom."], "structure": {"cell": {"a": 3.073}, "sites": [["Ti", "1a", 0, 0, 0], ["Os", "1b", 0.5, 0.5, 0.5]], "relaxed_in": "PBE0", "starting_structure": "a measured one from the Crystallography Open Database", "before_relaxation": {"space_group": "Pm-3m", "cell": {"a": 3.08}, "sites": [["Ti", "1a", 0, 0, 0], ["Os", "1b", 0.5, 0.5, 0.5]]}}, "values": {"volume_Å3_per_atom": 14.51, "density_g_per_cm3": 13.62, "band_gap_eV": 0.0, "magnetic_order": "none"}, "measured": ["Measured at an unlisted temperature: a = 3.080 Å (Russian Metallurgy, page 147, 1971; COD 1537945). The relaxed volume is 0.7% smaller."], "notes_on_the_results": {"notes": ["Relaxed TiOs: space group Pm-3m, 2 atoms in the primitive cell, 14.51 Å³ per atom, 13.62 g/cm³", "Neighbours: Ti has 8 Os at 2.66 Å and 6 Ti at 3.07 Å. Os has 8 Ti at 2.66 Å and 6 Os at 3.07 Å.", "Formation energy: −0.957 eV per atom, from ω-Ti (space group P6/mmm; PBE0 puts this form 12 meV per atom lower than hcp Ti) and hcp Os (space group P6_3/mmc).", "Magnetism: no moments. No lower state with moments came from a search in r²SCAN, or from a start with high spins in PBE0.", "r²SCAN had relaxed the crystal to 14.62 Å³ per atom.", "Band gap (PBE0): none, so it is a metal."]}, "run_times": {"this_calculation": ["r²SCAN single point, 6 runs (2 atoms): from 4 s (1,458 k-points) to 8 s (2,048 k-points, spin-polarised, light settings) on 4 vCPUs (Intel Xeon), summing to 36 s.", "r²SCAN relaxation, 2 runs (2 atoms, 4 steps): 5 s (3,456 k-points) and 13 s (6,750 k-points) on 4 vCPUs (Intel Xeon).", "PBE0 single point, 3 runs (2 atoms, 1,458 k-points): from 22 s to 76 s (spin-polarised) on 16 vCPUs (AMD EPYC), summing to 2.4 min.", "PBE0 relaxation (2 atoms, 1,458 k-points, 4 steps): 2.6 min on 16 vCPUs (AMD EPYC).", "Together these used 83 vCPU-minutes."]}}